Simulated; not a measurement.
{"formula": "Ca4Ag3Ga", "space_group": "P4/mmm", "property": "plasma frequency and Fermi velocity", "method": {"name": "r²SCAN", "program": "The DFT code and BoltzTraP2 26.3.1", "known_error": "In our tests on 28 metals, its plasma frequencies missed the measured ones by 13% in the median and were mostly too high, most of all in the magnets Fe and FeSn, at 1.7 and 2.6 times the measured."}, "notes": ["BoltzTraP2 interpolated the bands from 670 irreducible k-points. The sums over the Fermi surface are at 300 K, without spin–orbit coupling. The plasma frequency is Drude's, unscreened. All electrons are taken to have one mean free path λ, which isn't calculated. Correlations that make electrons heavier are left out."], "values": {"plasma_frequency_eV": 5.44, "rms_fermi_velocity_1e5_m_per_s": 6.75, "resistivity_times_mean_free_path_1e-16_ohm_m2": 12.9, "lowest_plasma_frequency_eV": 4.63, "highest_plasma_frequency_eV": 5.8, "resistivity_times_mean_free_path_along_best_axis_1e-16_ohm_m2": 10.9, "resistivity_times_mean_free_path_along_worst_axis_1e-16_ohm_m2": 20.0}, "structure": {"cell": {"a": 3.645, "c": 14.956}, "sites": [["Ca", "2g", 0, 0, 0.125], ["Ca", "2g", 0, 0, 0.3778], ["Ag", "1c", 0.5, 0.5, 0], ["Ag", "2h", 0.5, 0.5, 0.2517], ["Ga", "1d", 0.5, 0.5, 0.5]], "relaxed_in": "r²SCAN", "starting_structure": "a calculated one from the Alexandria database"}, "ground_state": {"method": "r²SCAN", "program": "dft", "energy_above_hull_meV_per_atom": 34, "magnetic_order": "none"}, "notes_on_the_results": {"notes": ["The plasma frequency is 5.80 eV in the ab plane and 4.63 along c, with a root mean square of 5.44. On their own k-mesh, these sums have 0.62 states per eV and atom at the Fermi level.", "The resistivity times λ is 10.9 × 10⁻¹⁶ Ω m² in the ab plane and 20.0 along c, with a harmonic mean of 12.9.", "The remaining notes are on the crystal's structure and ground state.", "Another structure of this formula, one from Alexandria in space group Pmm2, lies 11 meV per atom below the crystal."]}, "run_times": {"this_property": ["r²SCAN single point with band energies, 2 runs (8 atoms, 256 k-points): 25 s (bands at 56 k-points) and 25 s (bands at 110 k-points) on 4 vCPUs (Intel Xeon).", "r²SCAN single point with band energies, 5 runs (8 atoms, 256 k-points): from 11 s (bands at 275 k-points) to 16 s (bands at 320 k-points) on 16 vCPUs, summing to 67 s.", "BoltzTraP2, band interpolation and Boltzmann transport, 4 runs (8 atoms, 7 bands): from 16 s (275 irreducible k-points) to 18 s (110 irreducible k-points) on 4 vCPUs (AMD EPYC), summing to 68 s.", "Together these used 26 vCPU-minutes."]}}